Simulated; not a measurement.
{"formula": "Ca3Au2Si4", "space_group": "C2/m", "property": "Bader charges", "method": {"name": "r²SCAN, with Bader's analysis of the density", "program": "our DFT code", "known_error": "In our tests on over 100 crystals, our DFT code's and VASP's mean charges of an element differed by 0.01 e in the median, and by about 0.3 e at most, in perchlorates, where our DFT code's match a calculation with all the electrons."}, "notes": ["Sites are numbered by element in the order of the structure's list, and are given only where an element's atoms differ by 0.05 e or more.", "A Bader charge is not an oxidation state: in a salt it's usually smaller, and in an alloy it also counts how the atoms share the space.", "Our own script averages the atoms' charges, and gives any maximum of the density on a bond between two like atoms of a non-metal or metalloid to those atoms.", "Electrons between the atoms, as in an electride, count as an atom's unless the density has a maximum there.", "The values leave out spin–orbit coupling."], "values": {"mean_charges_e": {"Ca": 1.44, "Au": -1.53, "Si": -0.31}, "charges_of_unlike_sites_e": {"Si1": -0.17, "Si2": -0.46}, "mean_basin_volumes_Å3": {"Ca": 14.0, "Au": 30.4, "Si": 22.8}}, "structure": {"cell": {"a": 11.34, "b": 4.095, "c": 8.478, "beta": 99.34}, "sites": [["Ca", "2a", 0, 0, 0], ["Ca", "4i", 0.3341, 0, 0.3334], ["Au", "4i", 0.3895, 0, 0.7227], ["Si", "4i", 0.0515, 0, 0.3939], ["Si", "4i", 0.2778, 0, 0.9421]], "relaxed_in": "r²SCAN", "starting_structure": "a calculated one from the Alexandria database"}, "ground_state": {"method": "r²SCAN", "program": "our DFT code", "energy_above_hull_meV_per_atom": 33, "magnetic_order": "none"}, "run_times": {"this_property": ["Our DFT code, r²SCAN single point with Bader charges (9 atoms, 480 k-points): 12 s on 16 vCPUs (AMD EPYC)."]}}